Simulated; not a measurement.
{"formula": "W3MoS8", "space_group": "P-6m2", "property": "vacancy", "of": {"defect": "S vacancy", "site": ["S", "2h", "1/3", "2/3", 0.4376], "charge": 0}, "method": {"name": "r²SCAN+rVV10 supercell, relaxed in a fixed cell", "program": "dft", "known_error": "In 25 pure metals the vacancy's energy was 0.3 eV from the measured one on average and up to 1.1 eV off, and five vacancies other than O's in compounds with a gap were 0.2 to 1.1 eV too low; no alloy or metallic compound was checked, and of magnetic compounds only two oxides, whose O vacancies were 0.3 and 0.9 eV too high."}, "notes": ["It is in a supercell of 108 atoms that repeats every 9.5 Å.", "In the compound the chemical potential of S is at most its element's, and wherever it is lower, the vacancy costs less by as much.", "Only the neutral defect was calculated, though in a crystal with a gap a charged one may cost less.", "An element's sites are numbered in the order in which the structure lists them.", "The values leave out spin–orbit coupling."], "caution": "The crystal's structure or ground state is in some doubt; see the notes after the results.", "values": {"formation_energy_with_its_atom_put_in_its_element_eV": 3.1, "the_same_with_no_atom_moved_eV": 3.26, "element_as": "orthorhombic S₈ (space group Fddd)", "change_of_net_moment_muB": 0.0}, "structure": {"cell": {"a": 3.171, "c": 24.954}, "sites": [["W", "1a", 0, 0, 0], ["W", "2h", "1/3", "2/3", 0.2503], ["Mo", "1b", 0, 0, 0.5], ["S", "2g", 0, 0, 0.1876], ["S", "2g", 0, 0, 0.3129], ["S", "2h", "1/3", "2/3", 0.0626], ["S", "2h", "1/3", "2/3", 0.4376]], "relaxed_in": "r²SCAN+rVV10", "starting_structure": "a calculated one from the Alexandria database"}, "ground_state": {"method": "r²SCAN+rVV10", "program": "dft", "energy_above_hull_meV_per_atom": 0, "magnetic_order": "none"}, "notes_on_the_results": {"notes": ["Of the sites that DFT relaxed, the cheapest is S4.", "Relaxing moves the nearest atoms: 3 Mo by 0.02 Å inwards on average.", "The crystal's gap in r²SCAN+rVV10 is 0.95 eV, and the vacancy leaves 4.0 empty states in it, about 0.5 eV above the valence band. Its filled levels lie in the valence band or near it, so any electrons that it frees lie that low, which doesn't rule out a deep donor.", "A learned potential (PET-OMat) gave DFT its first guesses, and found no other low minimum by pushing the atoms around this vacancy. Also relaxed: S2, 0.18 eV higher (its largest move is W's 0.07 Å); S1, 0.18 eV higher (its largest move is W's 0.07 Å); S3, 0.18 eV higher (its largest move is W's 0.07 Å).", "The remaining notes are on the crystal's structure and ground state.", "The crystal's relaxation began in space group P3m1 with 12 atoms in the primitive cell, and ended within 0.03 Å of the higher symmetry of space group P-6m2.", "At its size, the gap in r²SCAN+rVV10 is typically 20 to 40% too narrow, by our tests, and can be under half the real one."]}, "run_times": {"this_property": ["The learned potential PET-OMat, relaxations of a supercell with a vacancy (107 atoms, 4 defect positions): 71 s on 16 vCPUs (AMD EPYC).", "r²SCAN+rVV10 relaxation in a fixed cell, 5 runs (9 k-points): from 53 s (108 atoms, 5 steps) to 76 s (107 atoms, 5 steps) on 16 vCPUs (AMD EPYC), summing to 5.6 min.", "r²SCAN+rVV10 single point, 13 runs (107 atoms): from 34 s (9 k-points) to 96 s (9 k-points, spin-polarised) on 16 vCPUs (AMD EPYC), summing to 14 min.", "r²SCAN+rVV10 single point, 2 runs (12 atoms): 10 s (81 k-points) and 20 s (288 k-points) on 4 vCPUs (AMD EPYC).", "Together these used 5.6 vCPU-hours.", "Its runs, timed or not, include those on the perfect crystal, but not any shared ones behind its element's energy."]}}